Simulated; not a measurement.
{"defect": "one of the stack's own As–As bonds", "passivant": "NH", "place": "1.0 Å into the GaAs from interface 1, the upper As-terminated (001) face of GaAs under Al₂O₃", "stack": "Al₂O₃ on As-terminated GaAs(001)", "series": ["the passivants of one bond (at As97–As100, one of the stack's own As–As bonds) in a stack of Al₂O₃ on As-terminated GaAs(001), by the passivant"], "model": "The clean cell has 242 atoms and is 11.3 × 11.3 Å in the plane. It repeats 19 Å of GaAs and 12 Å of amorphous Al₂O₃, with no vacuum. The cell is a periodic stack of 19 Å of GaAs(001), at its own r²SCAN lattice in the plane, and 12 Å of amorphous Al₂O₃, of about 3.1 g/cm³. The channel's two faces have 12 As–Al and 4 As–H bonds, and 4 As–As between their own atoms. The film has just enough oxygen to close every shell. The learned potentials NEP89 and PET-MAD melted the film and cooled it over about 110 ps, with restraints that kept the faces' chosen bonds, the layers and a small dipole, and kept it from crystallising. It was chosen from several such quenches for a clean gap and a weak field in the channel, in r²SCAN. r²SCAN made and undid 24 defects in it, to let it settle, and relaxed its atoms and its period. A real interface has many local structures, and this is only one model. Its faces' As was allowed to bond to the film's metal but not to O, which sets a large dipole. Eight As atoms there are threefold. In HSE06 the film's bands, and probably its defects' levels with them, lie 1.0 eV lower against the channel than on a cation-terminated (001) face, and the barrier for electrons is 0.4 eV in place of 1.4. Measured barriers are nearer the latter.", "method": "Plane-wave PAW DFT in our DFT code, with waves that fade out about a cutoff of 510 eV and end at 561, the one k-point (¼, ¼, ¼) and 0.01 eV of Gaussian smearing. The meta-GGA r²SCAN and the screened hybrid HSE06 each relaxed all the atoms, at a fixed lattice. The learned potential PET-MAD, which knows no charge, relaxed 44 starts of the bare defect and 156 with the passivant, and proposed their forms. Rough neutral single points, and then the relaxed states' orbitals, suggested which charges could be stable with the Fermi level between about -1.6 and 1.5 eV on HSE06's scale below. No charge past ±4 was tried, nor past ±2 in a cell that differs from the clean one only by an O atom or an added H. r²SCAN relaxed the likeliest forms, and any that were built by rule, with the charge 0, −1 or −2 when bare and +2, +1, 0, −1 or −2 with the passivant. In each charge that the bare defect or the passivated one held, it also relaxed any new form among the lowest two that another learned potential found from those forms and 32 or more distortions. For the bare and the passivated defect that search had two rounds, whose starts and forms are counted together, repeats included. The second had more and other distortions, and handed up to twice as many forms to r²SCAN. In the end each charge's Gaussian was moved across the layers from the defect's centre, by its fitted dipole over that charge and by 4 Å at most. The dipole was fitted again there, and that correction is the one used unless it gave a lower energy. The forms were then ranked again. HSE06 relaxed the lowest of them, and further starts. Each charge's lowest state was then solved again with a free spin and a search for lower electronic states. A charge counts only if it stays at the defect, and its periodic images are removed by this study's own solution of Komsa and Pasquarello's model for layered dielectrics. The single points are only of the charges that HSE06 holds. So small a cell can't show a shallow level. A layer's band edges are calculated apart, in the same functional on a k-mesh, and lined up by the potential at its inner atoms. They are the bulk material's, and lack a thin layer's confinement, though a monolayer's are those of the lone sheet. A crystal's have r²SCAN's shift from spin–orbit coupling, which nothing else has, and a glass's lie in the tails of its bands. No energy has vibrations or temperature.", "known_errors": "Against 10 measured activation energies of H₂'s reaction with dangling bonds and of the H's loss, with zero-point terms, HSE06 was 0.35 eV off on average (16% of their size). That missed our marks, but beat predicting no change between like cases. The others' mean misses were: HISS 0.36 eV (17%), r²SCAN 0.39 eV (18%). At the Si and Ge of a channel, its barriers counted from H₂ in the gas were on average 0.33 eV too low (21%), and its energies to free an H atom 0.48 eV too high (18%). Some of the measured barriers count from H₂ dissolved in the oxide, which could move that first error by 0.1 eV (6%) either way. Those are all in Si, SiGe, SiC or SiO₂, and no other material's, passivant's or step's energy was checked. r²SCAN's anharmonic X–H stretches were on average 2.6% from 12 measured ones, some of them on free surfaces. That failed our check, as it did no better between like cases than predicting no change. Against 10 measured levels of dangling bonds at Si and SiC under SiO₂, HSE06 was 0.58 eV off on average (28% of the gap). That failed our check, as it did no better between like cases than predicting no change. On Si its +1/0 levels were on average 0.31 eV too low (28%), and its 0/−1 levels 0.13 eV too high (12%). On SiC those of a C adatom over a second-layer C, which may not be the measured centre, were 2.01 eV too high (62%). Against 46 measured levels of main-group defects in bulk crystals, placed in the middle of such stacks' channels, HSE06 gave a value for 43, and was 0.13 eV off on average (7% of the gap). That missed our marks, but beat predicting no change between like cases. Against 24 measured levels of transition metals placed likewise, HSE06 was 0.18 eV off on average (13% of the gap). That passed our check. Against 9 measured levels in insulators, which are less surely assigned, HSE06 gave a value for 7, and was 0.54 eV off on average (8% of the insulator's calculated gap), mostly too low. That missed our marks, but beat predicting no change between like cases. Against 36 measured valence offsets at insulators, HSE06 was 0.73 eV off on average (36% of their size), mostly too low. That missed our marks, but beat predicting no change between like cases. HSE06's isotropic hyperfine couplings were a median of 22% from 9 measured ones. That missed our marks, but beat predicting no change between like cases. This stack's HSE06 barrier for holes from GaAs into amorphous Al₂O₃, as a mean over its interfaces, is 1.01 eV (36%) over the median of 3 laboratories' measurements, which span 0.7 eV. This stack's HSE06 barrier for electrons from the valence edge of GaAs into amorphous Al₂O₃, as a mean over its interfaces, is 1.87 eV (54%) under the median of 2 laboratories' measurements. A 4×4 k-mesh moved r²SCAN's formation energies of seven defects by up to 0.03 eV (about 1%) in a stack on Si that is 12 Å wide, and a Si vacancy's by 0.18 eV (about 5%) in one of 11 Å. The search for forms had one round unless the method says two, and it can miss a lower one, above all in a glass. After one round, a harder search put some charge over 0.1 eV lower in r²SCAN in 18 of 70 random defects, by 0.55 eV on average (19% of those formation energies) and up to 1.3. After two, a third round did so in 8 of 50 others, by 0.47 eV on average (23% of those formation energies) and up to 1.0. A state with fewer than two unpaired electrons had our DFT code's light search for lower electronic states, and its standard one lowered none of 180 such states. In 139 defects, VASP's r²SCAN levels on the same structures differed by 0.02 eV on average (0.8% of the first layer's HSE06 gap). In 73 cases drawn at random, a wider search from another seed found a passivated form over 0.1 eV lower in r²SCAN for 21, by up to 3.44 eV (74% of its binding energy). In 69 cases, VASP's r²SCAN binding energy on the same structures differed by 0.03 eV on average (0.5%).", "notes": ["In each charge the search preferred forms in which each group stays whole. One with other bonds can be lower.", "In HSE06's charge 0 the passivant has left the defect's own atoms, and bonds to Ga92, As104 and Al206.", "In HSE06's charge −1 the passivant has left the defect's own atoms, and bonds to As104, Al206 and Al242.", "In HSE06's charge −2 the passivant has left the defect's own atoms, and bonds to As104, Al206 and Al242.", "In HSE06's charge +1 and 0 the named bond is still whole, and another has broken.", "At a level outside the gap of GaAs, one of the two charges would in time give its carrier to those bands. It stays at the defect here, since this thin cell's gap is wider or its own atoms hold it.", "Bare: Its neutral state is taken as the clean stack, though the search found that the stack can rearrange there, to lie up to 0.12 eV lower.", "With the passivant: In HSE06 these atoms have left their sites in the clean stack, by up to 2.5 Å: in charge −1 and −2, Al242. The energies and levels of such a charge include that rearrangement.", "With the passivant: In charge +1 the atoms ended in different forms in HSE06 and r²SCAN, so part of their difference is one of structure."], "conventions": "Edges, levels and orbitals count from each functional's own valence edge of GaAs, where that layer comes nearest to the bare defect. A built-in field makes that edge vary with depth, which moves any energy that changes the charge. A binding energy is what it takes to remove the passivant, and a reaction energy is negative where passivation gives energy off. An energy at an edge or at mid-gap has the Fermi level there in GaAs, and each defect in its lowest held charge. Atoms keep their numbers in the clean stack, added ones follow those, and z runs across the layers. Each near atom is at its periodic image nearest the defect, so a bond may cross the cell's edge. An IAO charge is an atom's charge in our DFT code's intrinsic atomic orbitals.", "band_edges_eV": {"HSE06": {"GaAs": {"valence": 0.0, "conduction": 1.25}, "amorphous Al₂O₃": {"valence": -3.98, "conduction": 1.46}}, "HISS": {"GaAs": {"valence": 0.0, "conduction": 1.62}, "amorphous Al₂O₃": {"valence": -4.57, "conduction": 1.93}}, "TASK": {"GaAs": {"valence": 0.0, "conduction": 1.56}, "amorphous Al₂O₃": {"valence": -3.7, "conduction": 2.42}}, "r²SCAN": {"GaAs": {"valence": 0.0, "conduction": 0.85}, "amorphous Al₂O₃": {"valence": -3.34, "conduction": 1.03}}, "G₀W₀ from HSE06, in the bulk crystal, on HSE06's scale, with no like correction to the defect's levels": {"known_error": "G₀W₀'s edges aren't shown to be better than the hybrids'. It has no vertex terms or vibrations, its gap of Si is 1.41 eV, or 26% over the 1.12 measured at room temperature, and a start from r²SCAN made seven crystals' gaps 6 to 15% narrower.", "GaAs": {"valence": -0.58, "conduction": 0.91}}}, "binding_energy_eV": {"against a free NH radical": {"with both in charge 0": {"HSE06": 3.45, "HISS": 3.33, "r²SCAN": 3.61}, "with both in charge −1": {"HSE06": 4.74, "HISS": 4.83, "r²SCAN": 4.8}, "at the valence edge": {"HSE06": 3.45, "HISS": 3.33, "r²SCAN": 3.61}, "at mid-gap": {"HSE06": 4.15, "HISS": 4.28, "r²SCAN": 4.27}, "at the conduction edge": {"HSE06": 5.4, "HISS": 5.9, "r²SCAN": 5.12}}}, "effect on the gap of GaAs": {"bare, it is neutral across the gap; with the passivant, it has a deep level in the gap": ["HSE06", "HISS", "r²SCAN"], "bare, it has a deep level in the gap, with a charge that has rebonded; with the passivant, it has a deep level in the gap": ["TASK"]}, "lowest_held_charges_as_the_Fermi_level_rises_through_that_gap": {"bare": {"HSE06": ["0"], "HISS": ["0"], "TASK": ["0", "−1"], "r²SCAN": ["0"]}, "passivated": {"HSE06": ["0", "−1", "−2"], "HISS": ["0", "−1", "−2"], "TASK": ["0", "−2"]}}, "charge_transition_levels_eV": {"bare": {"0/−1": {"HSE06": 1.53, "HISS": 1.7, "TASK": 1.32, "r²SCAN": 1.21}}, "passivated": {"+1/0": {"HSE06": -1.01, "TASK": -1.27, "r²SCAN": -1.09}, "0/−1": {"HSE06": 0.24, "HISS": 0.2, "TASK": 0.19, "r²SCAN": 0.03}}}, "agreement_of_the_functionals": {"spread_of_the_binding_energy_at_mid-gap": "0.13 eV, or 3% of HSE06's binding energy", "all_give_the_reaction_with_the_elements_one_sign": true}, "passivated_in_HSE06": [{"charge": "+1", "net_spin_moment_mu_B": 1, "atoms": [{"atom": "N243", "bonds_angstrom": {"H244": 1.011, "As100": 1.839, "Al206": 1.859}, "bond_angles_degrees": [110.1, 117.2, 128.8], "iao_charge": -0.91}, {"atom": "H244", "bonds_angstrom": {"N243": 1.011}, "iao_charge": 0.28}, {"atom": "As97", "bonds_angstrom": {"Ga89": 2.447, "Ga90": 2.484, "As100": 2.492}, "bond_angles_degrees": [90.3, 102.2, 112.3], "iao_charge": -0.08, "iao_charge_in_the_clean_stack": -0.1}, {"atom": "As100", "bonds_angstrom": {"N243": 1.839, "As97": 2.492, "Al242": 2.504, "Ga92": 2.571}, "bond_angles_degrees": [88.6, 89.2, 92.9, 102.6, 123.8, 133.6], "iao_charge": 0.35, "iao_charge_in_the_clean_stack": -0.12}, {"atom": "As104", "bonds_angstrom": {"Al140": 2.401, "Ga89": 2.428, "Ga96": 2.436}, "bond_angles_degrees": [118.4, 119.1, 120.8], "iao_charge": -0.07, "iao_charge_in_the_clean_stack": -0.35}, {"atom": "Ga93", "bonds_angstrom": {"As101": 2.39, "As82": 2.401, "As87": 2.404}, "bond_angles_degrees": [117.9, 119.4, 119.8], "iao_charge": 0.21, "iao_charge_in_the_clean_stack": 0.08}], "distances_across_the_defect_angstrom": {"As97–As100": 2.49}, "new_bonds_angstrom": {"As100–N243": 1.84, "Al206–N243": 1.86, "N243–H244": 1.01}, "broken_bonds_angstrom": {"Ga93–As100": 3.79}, "largest_move_of_a_host_atom_angstrom": {"within 5 Å": 0.83, "beyond": 0.17}, "hirshfeld_spins": {"As104": 0.64}, "hyperfine_couplings_MHz": [{"atom": "As104", "isotope": "As-75", "isotropic": 90.7, "principal_values": [-137.3, -133.4, 542.8]}, {"atom": "As101", "isotope": "As-75", "isotropic": 105.4, "principal_values": [99.5, 106.7, 109.9]}, {"atom": "As87", "isotope": "As-75", "isotropic": 35.3, "principal_values": [26.4, 27.5, 52.0]}, {"atom": "As83", "isotope": "As-75", "isotropic": 29.9, "principal_values": [19.3, 19.8, 50.5]}], "localised_orbitals": [{"eV": 0.22, "spin": "down", "filling": 0.0, "share_on_the_near_atoms": 0.71, "largest_shares": {"As104": 0.52}}], "included_correction_for_periodic_images_eV": 0.08}, {"charge": "0", "net_spin_moment_mu_B": 0, "atoms": [{"atom": "N243", "bonds_angstrom": {"H244": 1.021, "As104": 1.974, "Ga92": 2.057, "Al206": 2.142}, "bond_angles_degrees": [91.8, 100.0, 101.5, 114.8, 115.0, 124.9], "iao_charge": -0.78}, {"atom": "H244", "bonds_angstrom": {"N243": 1.021}, "iao_charge": 0.29}, {"atom": "As97", "bonds_angstrom": {"Ga89": 2.471, "Ga90": 2.496, "As100": 2.531}, "bond_angles_degrees": [98.2, 99.1, 100.6], "iao_charge": -0.09, "iao_charge_in_the_clean_stack": -0.1}, {"atom": "As100", "bonds_angstrom": {"Al242": 2.388, "Ga92": 2.474, "Ga93": 2.501, "As97": 2.531}, "bond_angles_degrees": [93.5, 96.1, 109.4, 111.0, 113.3, 127.4], "iao_charge": -0.11, "iao_charge_in_the_clean_stack": -0.12}, {"atom": "As84", "bonds_angstrom": {"Ga79": 2.413, "Ga95": 2.414, "Ga76": 2.465}, "bond_angles_degrees": [100.1, 105.4, 106.3], "iao_charge": -0.21, "iao_charge_in_the_clean_stack": -0.09}, {"atom": "Ga92", "bonds_angstrom": {"N243": 2.057, "As100": 2.474, "As83": 2.477, "As99": 2.553}, "bond_angles_degrees": [88.6, 94.0, 99.6, 105.6, 123.2, 138.3], "iao_charge_in_the_clean_stack": 0.06}], "distances_across_the_defect_angstrom": {"As97–As100": 2.53}, "new_bonds_angstrom": {"Ga92–N243": 2.06, "As104–N243": 1.97, "Al206–N243": 2.14, "N243–H244": 1.02}, "broken_bonds_angstrom": {"As84–Ga92": 3.14}, "largest_move_of_a_host_atom_angstrom": {"within 5 Å": 1.08, "beyond": 0.19}, "localised_orbitals": [{"eV": 2.19, "spin": "both", "filling": 0.0, "share_on_the_near_atoms": 0.45, "largest_shares": {"As97": 0.15, "As100": 0.11, "Ga93": 0.04, "As87": 0.03}}], "included_correction_for_periodic_images_eV": 0.0}, {"charge": "−1", "net_spin_moment_mu_B": 1, "atoms": [{"atom": "N243", "bonds_angstrom": {"H244": 1.015, "Al242": 1.926, "As104": 1.96, "Al206": 2.061}, "bond_angles_degrees": [88.9, 106.7, 107.3, 115.1, 117.1, 120.4], "iao_charge": -0.85}, {"atom": "H244", "bonds_angstrom": {"N243": 1.015}, "iao_charge": 0.29}, {"atom": "As97", "bonds_angstrom": {"Ga89": 2.419, "Ga90": 2.454, "Al242": 2.459}, "bond_angles_degrees": [82.8, 102.1, 111.6], "iao_charge_in_the_clean_stack": -0.1}, {"atom": "As100", "bonds_angstrom": {"Ga92": 2.423, "Al242": 2.441, "Ga93": 2.521}, "bond_angles_degrees": [87.8, 101.6, 108.6], "iao_charge": -0.3, "iao_charge_in_the_clean_stack": -0.12}, {"atom": "As102", "bonds_angstrom": {"Ga91": 2.421, "Ga94": 2.44, "Al213": 2.488}, "bond_angles_degrees": [106.1, 106.6, 109.4], "iao_charge": -0.17, "iao_charge_in_the_clean_stack": -0.32}, {"atom": "O132", "bonds_angstrom": {"Al141": 1.698, "Al231": 1.756}, "bond_angles_degrees": [131.8], "iao_charge": -0.94, "iao_charge_in_the_clean_stack": -0.92}, {"atom": "Al174", "bonds_angstrom": {"O205": 1.751, "O175": 1.775, "O147": 1.804, "O203": 1.848}, "bond_angles_degrees": [95.1, 105.2, 106.3, 108.2, 119.8, 121.0], "iao_charge": 1.36, "iao_charge_in_the_clean_stack": 1.34}, {"atom": "O172", "bonds_angstrom": {"Al128": 1.701, "Al191": 1.722}, "bond_angles_degrees": [159.1], "iao_charge": -0.96, "iao_charge_in_the_clean_stack": -0.91}], "distances_across_the_defect_angstrom": {"As97–As100": 4.46}, "new_bonds_angstrom": {"As97–Al242": 2.46, "As104–N243": 1.96, "O188–Al234": 1.95, "O189–Al226": 2.15, "Al206–N243": 2.06, "Al242–N243": 1.93, "N243–H244": 1.01}, "broken_bonds_angstrom": {"As97–As100": 4.46, "O132–Al174": 2.71, "O172–Al190": 3.13, "O188–Al242": 4.85, "O189–Al242": 4.41}, "largest_move_of_a_host_atom_angstrom": {"within 5 Å": 2.47, "beyond": 0.79}, "hirshfeld_spins": {"As102": 0.37, "As97": 0.19, "As100": 0.07, "As103": 0.06}, "hyperfine_couplings_MHz": [{"atom": "As102", "isotope": "As-75", "isotropic": 318.5, "principal_values": [184.4, 191.4, 579.8]}, {"atom": "As97", "isotope": "As-75", "isotropic": 323.4, "principal_values": [256.2, 261.5, 452.5]}, {"atom": "As100", "isotope": "As-75", "isotropic": 25.8, "principal_values": [-3.9, -3.0, 84.2]}, {"atom": "As103", "isotope": "As-75", "isotropic": 0.8, "principal_values": [-26.8, -25.3, 54.5]}], "localised_orbitals": [{"eV": 0.57, "spin": "down", "filling": 0.0, "share_on_the_near_atoms": 0.33, "largest_shares": {"As102": 0.32, "As100": 0.06, "As103": 0.06}}], "included_correction_for_periodic_images_eV": 0.11}, {"charge": "−2", "net_spin_moment_mu_B": 0, "atoms": [{"atom": "N243", "bonds_angstrom": {"H244": 1.015, "Al242": 1.941, "As104": 1.961, "Al206": 2.046}, "bond_angles_degrees": [88.8, 105.6, 107.0, 115.6, 117.0, 121.3], "iao_charge": -0.85}, {"atom": "H244", "bonds_angstrom": {"N243": 1.015}, "iao_charge": 0.29}, {"atom": "As97", "bonds_angstrom": {"Al242": 2.397, "Ga89": 2.407, "Ga90": 2.434}, "bond_angles_degrees": [83.9, 100.4, 112.6], "iao_charge": -0.3, "iao_charge_in_the_clean_stack": -0.1}, {"atom": "As100", "bonds_angstrom": {"Al242": 2.419, "Ga92": 2.424, "Ga93": 2.546}, "bond_angles_degrees": [86.8, 101.1, 105.1], "iao_charge": -0.33, "iao_charge_in_the_clean_stack": -0.12}, {"atom": "O132", "bonds_angstrom": {"Al141": 1.7, "Al231": 1.755}, "bond_angles_degrees": [131.0], "iao_charge": -0.94, "iao_charge_in_the_clean_stack": -0.92}, {"atom": "Al174", "bonds_angstrom": {"O205": 1.747, "O175": 1.778, "O147": 1.814, "O203": 1.845}, "bond_angles_degrees": [94.8, 104.9, 107.4, 108.5, 118.5, 121.1], "iao_charge": 1.36, "iao_charge_in_the_clean_stack": 1.34}, {"atom": "O172", "bonds_angstrom": {"Al128": 1.705, "Al191": 1.718}, "bond_angles_degrees": [158.8], "iao_charge": -0.96, "iao_charge_in_the_clean_stack": -0.91}, {"atom": "Al190", "bonds_angstrom": {"O199": 1.734, "O201": 1.747, "O156": 1.777, "O131": 1.809}, "bond_angles_degrees": [103.3, 104.6, 106.7, 107.0, 116.5, 117.4], "iao_charge": 1.39, "iao_charge_in_the_clean_stack": 1.35}], "distances_across_the_defect_angstrom": {"As97–As100": 4.44}, "new_bonds_angstrom": {"As97–Al242": 2.4, "As104–N243": 1.96, "O188–Al234": 1.95, "O189–Al226": 2.07, "Al206–N243": 2.05, "Al242–N243": 1.94, "N243–H244": 1.01}, "broken_bonds_angstrom": {"As97–As100": 4.44, "O132–Al174": 2.73, "O172–Al190": 3.16, "O188–Al242": 4.85, "O189–Al242": 4.38}, "largest_move_of_a_host_atom_angstrom": {"within 5 Å": 2.43, "beyond": 0.83}, "localised_orbitals": [{"eV": 0.21, "spin": "both", "filling": 1.0, "share_on_the_near_atoms": 0.36, "largest_shares": {"As102": 0.23, "As97": 0.17, "As100": 0.08, "As103": 0.06}}], "included_correction_for_periodic_images_eV": 0.33, "near_atoms_angstrom": {"Al242": [0.57, 0.66], "N243": [-0.92, -0.58, 0.41], "H244": [-0.71, -1.52, 0.09], "O155": [0.46, 0.73, 2.25], "Al206": [-0.65, 2.46], "As100": [2.62, -0.53, -0.07], "As104": [-2.65, -0.08, -0.37], "As97": [-0.33, 2.78, -0.24], "Ga92": [1.36, -1.73, -1.76], "Ga89": [-1.52, 1.47, -1.87], "O238": [0.34, -2.17, 2.47], "H105": [0.0, -3.49, 0.7], "Al127": [-0.33, 2.25, 2.84], "O193": [-2.02, 1.09, 2.83], "O133": [-2.5, -1.36, 2.36], "Al140": [-3.29, 0.19, 1.93], "As99": [0.34, -3.83, -0.73], "Ga93": [3.98, 1.06, -1.52], "Ga90": [1.17, 4.03, -1.69], "O183": [1.0, 3.66, 2.68], "O189": [3.63, -0.88, 3.16], "Al210": [-0.22, -3.73, 3.18], "O168": [-3.4, -3.72, 2.08], "O201": [2.61, 3.31, 4.78], "Al128": [2.8, -4.64, 3.53], "O203": [0.3, -1.14, 6.95], "O172": [3.13, -4.44, 5.2], "Al141": [-0.96, -0.17, 7.76], "O205": [3.17, -1.65, 7.03], "Al190": [3.81, 3.9, 5.91], "Al174": [1.86, -0.9, 7.91], "O131": [4.29, 2.41, 6.81], "O156": [5.22, 4.4, 4.96], "O175": [2.41, 0.73, 8.38], "Al191": [2.91, -4.54, 6.9], "Al231": [1.05, 2.12, 8.53], "O132": [-0.06, 0.8, 8.83], "O199": [3.24, 4.99, 7.13], "O147": [1.44, -2.08, 9.21]}}], "hydrogen's_vibrations_in_r²SCAN": {"charge": "−2", "stretches_with_only_that_bond's_atoms_moving_per_cm": [{"bond": "N243–H244", "length_angstrom": 1.016, "with_H": {"harmonic": 3470, "anharmonic_fundamental": 3307}, "with_D": {"harmonic": 2535, "anharmonic_fundamental": 2448}}]}, "higher_forms_with_the_passivant": {"charge +1": {"r²SCAN": [{"eV_higher": 0.07, "net_spin_moment_mu_B": 1, "new_bonds_angstrom": {"As100–N243": 1.85, "Al206–N243": 1.86, "N243–H244": 1.01}, "broken_bonds_angstrom": {"Ga93–As100": 3.75}}]}, "charge 0": {"HSE06": [{"eV_higher": 0.06, "net_spin_moment_mu_B": 0, "new_bonds_angstrom": {"As104–N243": 1.88, "Al206–N243": 1.91, "N243–H244": 1.01}}, {"eV_higher": 0.31, "net_spin_moment_mu_B": 0, "new_bonds_angstrom": {"As97–Al242": 2.57, "As104–N243": 1.96, "O188–Al234": 1.95, "Al206–N243": 2.08, "Al242–N243": 1.91, "N243–H244": 1.02}, "broken_bonds_angstrom": {"As97–As100": 4.47, "O172–Al190": 3.09, "O188–Al242": 4.89, "O189–Al242": 4.27}}], "r²SCAN": [{"eV_higher": 0.09, "net_spin_moment_mu_B": 0, "new_bonds_angstrom": {"As104–N243": 1.89, "Al206–N243": 1.92, "N243–H244": 1.01}}, {"eV_higher": 0.28, "net_spin_moment_mu_B": 0, "new_bonds_angstrom": {"Ga92–N243": 2.1, "As104–N243": 2.02, "Al206–N243": 2.05, "N243–H244": 1.03}, "broken_bonds_angstrom": {"As84–Ga92": 3.1}}, {"eV_higher": 0.34, "net_spin_moment_mu_B": 0, "new_bonds_angstrom": {"As97–N243": 1.87, "Al140–N243": 2.19, "Al206–N243": 1.91, "N243–H244": 1.02}, "broken_bonds_angstrom": {"Ga90–As97": 4.03}}, {"eV_higher": 0.37, "net_spin_moment_mu_B": 0, "new_bonds_angstrom": {"Ga92–N243": 1.91, "As99–N243": 1.82, "N243–H244": 1.03}, "broken_bonds_angstrom": {"Ga92–As99": 3.23}}, {"eV_higher": 0.67, "net_spin_moment_mu_B": 0, "new_bonds_angstrom": {"As97–N243": 1.78, "Al127–N243": 1.9, "N243–H244": 1.02}, "broken_bonds_angstrom": {"As97–As100": 5.18}}, {"eV_higher": 0.76, "net_spin_moment_mu_B": 0, "new_bonds_angstrom": {"As100–N243": 1.84, "Al206–N243": 1.85, "N243–H244": 1.01}, "broken_bonds_angstrom": {"Ga93–As100": 3.74}}, {"eV_higher": 0.84, "net_spin_moment_mu_B": 0, "new_bonds_angstrom": {"As97–N243": 1.77, "Al127–N243": 1.89, "N243–H244": 1.02}, "broken_bonds_angstrom": {"As97–As100": 4.0}}, {"eV_higher": 1.36, "net_spin_moment_mu_B": 0, "new_bonds_angstrom": {"As97–N243": 1.93, "As100–N243": 1.9, "N243–H244": 1.02}, "broken_bonds_angstrom": {"As97–As100": 3.49}}]}, "charge −1": {"r²SCAN": [{"eV_higher": 0.74, "net_spin_moment_mu_B": 1, "new_bonds_angstrom": {"Ga92–N243": 1.9, "Al206–N243": 1.9, "N243–H244": 1.02}, "broken_bonds_angstrom": {"As84–Ga92": 3.35}}, {"eV_higher": 0.88, "net_spin_moment_mu_B": 1, "new_bonds_angstrom": {"As97–N243": 1.99, "Al119–O155": 1.89, "Al127–N243": 1.95, "O189–Al226": 2.04, "Al242–N243": 1.96, "N243–H244": 1.02}, "broken_bonds_angstrom": {"As97–As100": 4.92, "Al127–O155": 2.87, "O132–Al174": 2.83, "O172–Al190": 2.96, "O189–Al242": 3.06}}, {"eV_higher": 1.17, "net_spin_moment_mu_B": 1, "new_bonds_angstrom": {"As97–N243": 1.82, "Al127–N243": 1.87, "N243–H244": 1.02}, "broken_bonds_angstrom": {"As97–As100": 4.97}}]}, "charge −2": {"r²SCAN": [{"eV_higher": 0.85, "net_spin_moment_mu_B": 0, "new_bonds_angstrom": {"As97–N243": 2.01, "Al119–O155": 1.86, "Al127–N243": 1.94, "O189–Al226": 2.01, "Al242–N243": 1.92, "N243–H244": 1.02}, "broken_bonds_angstrom": {"As97–As100": 4.98, "Al127–O155": 2.9, "O132–Al174": 2.83, "O172–Al190": 2.93, "O189–Al242": 3.0}}, {"eV_higher": 1.48, "net_spin_moment_mu_B": 0, "new_bonds_angstrom": {"Ga89–N243": 1.89, "Al206–N243": 1.84, "N243–H244": 1.01}, "broken_bonds_angstrom": {"As86–Ga89": 3.64}}, {"eV_higher": 1.7, "net_spin_moment_mu_B": 0, "new_bonds_angstrom": {"As97–N243": 2.03, "Al140–N243": 2.07, "Al206–N243": 1.89, "N243–H244": 1.02}, "broken_bonds_angstrom": {"Ga90–As97": 2.87}}]}}, "charges_tried_and_not_held_with_the_passivant": {"HSE06": {"+2": "the charge or a change of bonds went elsewhere in the stack"}, "r²SCAN": {"+2": "a hole lay in the stack's own filled states, wholly or in part"}}, "run_times": ["r²SCAN relaxation in our DFT code, 11 runs (242 atoms): 134 to 1,274 s each on 16 vCPUs (AMD EPYC, Intel Xeon, Intel Xeon Platinum 8488C).", "search of the defect's forms with the learned potential PET-MAD, 4 runs (242 to 244 atoms): 287 to 1,301 s each on 16 vCPUs (AMD EPYC).", "r²SCAN single point with a search for lower states in our DFT code, 4 runs (242 atoms): 100 to 206 s each on 32 vCPUs (AMD EPYC, Intel Xeon).", "r²SCAN rough single points on the proposed forms in our DFT code, 11 runs (242 to 244 atoms): 31 to 259 s each on 16 vCPUs (AMD EPYC, AMD EPYC 9755, Intel Xeon, Intel Xeon 6975P-C).", "relaxations with a learned potential, and not DFT, 12 runs (242 to 244 atoms): 5 to 17 s each on one shared H100.", "HSE06 relaxation in our DFT code (242 atoms): 32 s on one H200.", "HSE06 single point with a search for lower states in our DFT code (242 atoms): 48 s on one H200.", "HSE06 relaxation in our DFT code, 4 runs (242 atoms): 867 to 1,603 s each on 32 vCPUs (AMD EPYC, Intel Xeon).", "HSE06 single point with a search for lower states in our DFT code, 6 runs (242 to 244 atoms): 46 to 52 s each on one H100.", "r²SCAN relaxation in our DFT code, 45 runs (242 to 244 atoms): 13 to 62 s each on one H100.", "r²SCAN single point with a search for lower states in our DFT code, 6 runs (244 atoms): 14 to 18 s each on one H100.", "HSE06 relaxation in our DFT code, 8 runs (244 atoms): 21 to 64 s each on one H100.", "HISS single point with a search for lower states in our DFT code, 6 runs (242 to 244 atoms): 62 to 65 s each on one H100.", "HISS single point with a search for lower states in our DFT code (242 atoms): 74 s on one H200.", "TASK single point with a search for lower states in our DFT code, 6 runs (242 to 244 atoms): 15 to 18 s each on one H100.", "TASK single point with a search for lower states in our DFT code (242 atoms): 99 s on 32 vCPUs (AMD EPYC).", "r²SCAN displacements of hydrogen in our DFT code (244 atoms): 661 s on 16 vCPUs (AMD EPYC 9755)."]}